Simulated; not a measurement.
{"formula": "Ni6RuGa", "space_group": "Fmmm", "property": "plasma frequency and Fermi velocity", "method": {"name": "r²SCAN", "program": "The DFT code and BoltzTraP2 26.3.1", "known_error": "In our tests on 28 metals, its plasma frequencies missed the measured ones by 13% in the median and were mostly too high, most of all in the magnets Fe and FeSn, at 1.7 and 2.6 times the measured."}, "notes": ["BoltzTraP2 interpolated the bands from 2735 irreducible k-points. The sums over the Fermi surface are at 300 K, without spin–orbit coupling. The plasma frequency is Drude's, unscreened. All electrons are taken to have one mean free path λ, which isn't calculated. Correlations that make electrons heavier are left out.", "These are the figures of the magnetic order that is given, and can change much with that order.", "The remaining notes are on the crystal's structure and ground state.", "r²SCAN can give a metal moments that are too large, or that the real one lacks, and can choose the wrong order."], "caution": "The crystal's structure or ground state is in some doubt; see the notes after the results.", "values": {"plasma_frequency_eV": 3.93, "rms_fermi_velocity_1e5_m_per_s": 2.79, "resistivity_times_mean_free_path_1e-16_ohm_m2": 11.2, "lowest_plasma_frequency_eV": 3.52, "highest_plasma_frequency_eV": 4.21, "resistivity_times_mean_free_path_along_best_axis_1e-16_ohm_m2": 9.21, "resistivity_times_mean_free_path_along_worst_axis_1e-16_ohm_m2": 12.9, "spin_polarisation_of_current_percent": 48}, "structure": {"cell": {"a": 5.036, "b": 7.127, "c": 10.1}, "sites": [["Ni", "8i", 0, 0, 0.2501], ["Ni", "16j", 0.25, 0.25, 0.1307], ["Ru", "4a", 0, 0, 0], ["Ga", "4b", 0, 0, 0.5]], "relaxed_in": "r²SCAN", "starting_structure": "a calculated one from the Alexandria database"}, "ground_state": {"method": "r²SCAN", "program": "dft", "energy_above_hull_meV_per_atom": 83, "magnetic_order": "ferromagnetic"}, "notes_on_the_results": {"notes": ["The plasma frequency is 4.21 eV along a, 4.04 along c and 3.52 along b, with a root mean square of 3.93.", "The resistivity times λ is 9.21 × 10⁻¹⁶ Ω m² along a, 12.3 along b and 12.9 along c, with a harmonic mean of 11.2.", "The mean plasma frequency is 3.38 eV for the majority spin and 2.00 eV for the minority spin, which add in squares. In these sums the two spins have 0.23 and 0.63 states per eV and atom, with root-mean-square velocities of 4.69 and 1.66 × 10⁵ m/s. With one relaxation time, the current's spin polarisation is 48%, in favour of the majority spin.", "The remaining notes are on the crystal's structure and ground state.", "The ground state leaves out spin–orbit coupling, which is strong on Ru, and can change or remove the moments, and with them the order and any gap."]}, "run_times": {"this_property": ["r²SCAN single point with band energies, 13 runs (8 atoms, 1,152 k-points, spin-polarised): from 16 s (bands at 456 k-points) to 43 s (bands at 320 k-points) on 16 vCPUs (AMD EPYC), summing to 5.3 min.", "BoltzTraP2, band interpolation and Boltzmann transport, 4 runs (8 atoms, 16 bands): from 12 s (175 irreducible k-points) to 64 s (2,735 irreducible k-points) on 4 vCPUs (AMD EPYC), summing to 1.8 min.", "Together these used 91 vCPU-minutes."]}}